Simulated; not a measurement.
{"formula": "V3MoRu2", "space_group": "Cmmm", "property": "electric field gradients and quadrupole couplings", "method": {"name": "r²SCAN", "program": "dft", "known_error": "In our tests on 74 crystals, 83 quadrupole couplings of various elements lay typically 10% from the measured ones, and within 25% four times in five, though small ones can be far off."}, "notes": ["The gradients are for atoms at rest. Vzz is the tensor's principal value of largest size. A coupling is the size of eQVzz/h, for the isotope's tabulated quadrupole moment Q (Stone, IAEA, INDC(NDS)-0833, 2021). A site's number counts its element's sites in the structure's order."], "caution": "Some of these results are doubtful; see the notes after them.", "values": {"sites": {"V1": {"Vzz_1e21_V_per_m2": 0.64, "asymmetry": 0.37, "Vzz_axis": "along a", "isotope": "51V", "quadrupole_coupling_size_MHz": 0.807, "highest_NQR_line_MHz": 0.17}, "V2": {"Vzz_1e21_V_per_m2": -0.32, "asymmetry": 0.36, "Vzz_axis": "along a", "isotope": "51V", "quadrupole_coupling_size_MHz": 0.398, "highest_NQR_line_MHz": 0.084}, "Mo": {"Vzz_1e21_V_per_m2": 2.76, "asymmetry": 0.02, "isotope": "95Mo", "quadrupole_coupling_size_MHz": 1.47, "highest_NQR_line_MHz": 0.44}, "Ru1": {"Vzz_1e21_V_per_m2": 6.15, "asymmetry": 0.02, "isotope": "101Ru", "quadrupole_coupling_size_MHz": 68.4, "highest_NQR_line_MHz": 20.5}, "Ru2": {"Vzz_1e21_V_per_m2": 1.34, "asymmetry": 0.39, "isotope": "101Ru", "quadrupole_coupling_size_MHz": 14.9, "highest_NQR_line_MHz": 4.35}, "Ru3": {"Vzz_1e21_V_per_m2": -5.65, "asymmetry": 0.08, "isotope": "101Ru", "quadrupole_coupling_size_MHz": 62.9, "highest_NQR_line_MHz": 18.8}}}, "structure": {"cell": {"a": 4.252, "b": 12.767, "c": 6.022}, "sites": [["V", "4k", 0, 0, 0.247], ["V", "8n", 0, 0.3322, 0.2467], ["Mo", "4i", 0, 0.1651, 0], ["Ru", "2b", 0.5, 0, 0], ["Ru", "2c", 0.5, 0, 0.5], ["Ru", "4j", 0, 0.1659, 0.5]], "relaxed_in": "r²SCAN", "starting_structure": "a calculated one from the Alexandria database"}, "ground_state": {"method": "r²SCAN", "program": "dft", "energy_above_hull_meV_per_atom": 6, "magnetic_order": "none"}, "notes_on_the_results": {"notes": ["At V1, a coarser mesh of k-points changes the gradient by 7%.", "At V2, a coarser mesh of k-points changes the gradient by 15%.", "By Löwdin's projections, V1's d orbitals hold 3.83 electrons, and dxy + dx²−y² − (dxz + dyz)/2 − dz² is +0.10, with z along the axis of Vzz; V2's d orbitals hold 3.83 electrons, and dxy + dx²−y² − (dxz + dyz)/2 − dz² is −0.05, with z along the axis of Vzz. These counts move charge from anions to cations, so they compare only between sites with like neighbours, and to about 0.03 electron. A positive imbalance makes Vzz more positive, but uneven p orbitals, which aren't counted, often outweigh it.", "At Mo, Ru1, Ru2 and Ru3, a coarser mesh of k-points may change the gradient by up to a quarter, or by 0.04 × 10²¹ V/m² where it is small."]}, "run_times": {"this_property": ["r²SCAN single point with electric field gradients (12 atoms, 1,152 k-points): 15 s on 16 vCPUs (AMD EPYC).", "r²SCAN single point with electric field gradients (12 atoms, 540 k-points): 56 s on 4 vCPUs (AMD EPYC).", "r²SCAN single point (12 atoms, 540 k-points): 90 s on 4 vCPUs (AMD EPYC).", "Together these used 14 vCPU-minutes."]}}